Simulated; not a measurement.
{"formula": "K2Si2O5", "space_group": "Cc", "property": "point defect", "of": {"defect": "C on O's site", "site": ["O", "4a", 0.1791, 0.1705, 0.3202]}, "method": {"name": "r²SCAN supercell at one k-point, searched from several starting structures in PBEsol, corrected for its size, and set against HSE06's band edges", "program": "VASP 6.6.1, with our DFT code for the band edges and the permittivity, and pydefect 0.10.1 for the correction", "known_error": "Twenty-four acceptors' levels were 0.26 eV from measured ones on average, and mostly too deep; formation energies were 0.5 eV off for Schottky and Frenkel pairs, nearly all in halides, and a like calculation of neutral oxygen vacancies was 0.8 eV off."}, "notes": ["Charges from +2 to −2 were calculated, in a supercell of 54 atoms whose images lie 10.0 Å apart. There, at one mean-value k-point, away from Γ, VASP relaxed 19 defect structures with PBEsol, and then, with r²SCAN, the best at each charge that the defect held. A relaxation stops, often at its first step in the second functional, once it is predicted to gain under 4 meV more in the first or 8 meV in the second, and that gain is counted. One that runs out of steps may have up to 50 meV left. The size correction (after Kumagai and Oba) uses a static permittivity of 5.5 to 7.3 by axis. Of three sites it is on the one that is lowest at a charge of −2, by 0.20 and 2.33 eV in PBEsol. Its other charges were started only there, and on another site its levels may differ. Of the 15 sites that O has, only three were calculated.", "Each charge's spin was chosen at a k-point that splits degenerate levels, and in PBEsol unless another came close there, so a higher one may be the true one. Only the nearest neighbours are listed, so longer bonds may be left out.", "The remaining notes are on the crystal's structure and ground state.", "The gap in r²SCAN is typically 20 to 30% too narrow, by our tests."], "caution": "Some of these results are doubtful; see the notes after them.", "values": {"stable_charges": null, "transition_levels": null, "formation_energy_with_fermi_level_at_valence_band_top_eV": null, "formation_energy_with_fermi_level_in_mid_gap_eV": null}, "structure": {"cell": {"a": 16.445, "b": 11.258, "c": 9.958, "beta": 116.19}, "sites": [["K", "4a", 0, 0.015, 0], ["K", "4a", 0.0221, 0.2366, 0.7626], ["K", "4a", 0.0611, 0.4768, 0.9441], ["K", "4a", 0.1587, 0.2236, 0.6012], ["K", "4a", 0.3106, 0.2318, -0.0035], ["K", "4a", 0.363, 0.2413, 0.4082], ["Si", "4a", 0.1046, 0.2713, 0.2158], ["Si", "4a", 0.2007, 0.0269, 0.3541], ["Si", "4a", 0.2205, 0.4839, 0.8026], ["Si", "4a", 0.3284, 0.0175, 0.7001], ["Si", "4a", 0.3416, 0.4823, 0.6433], ["Si", "4a", 0.446, 0.2525, 0.8028], ["O", "4a", 0.0404, 0.298, 0.3023], ["O", "4a", 0.047, 0.2432, 0.0455], ["O", "4a", 0.1199, 0.058, 0.7625], ["O", "4a", 0.1614, 0.3804, 0.8191], ["O", "4a", 0.1658, 0.3915, 0.2402], ["O", "4a", 0.1791, 0.1705, 0.3202], ["O", "4a", 0.2374, 0.015, 0.5372], ["O", "4a", 0.2557, 0.4411, 0.677], ["O", "4a", 0.2907, 0.0039, 0.828], ["O", "4a", 0.3086, 0.4815, 0.4605], ["O", "4a", 0.3647, 0.1558, 0.7126], ["O", "4a", 0.3818, 0.3959, 0.22], ["O", "4a", 0.4004, 0.0818, 0.2235], ["O", "4a", 0.4155, 0.3716, 0.6954], ["O", "4a", 0.4641, 0.2762, 0.9689]], "relaxed_in": "r²SCAN", "starting_structure": "a measured one from the Crystallography Open Database"}, "ground_state": {"method": "r²SCAN", "program": "our DFT code", "energy_above_hull_meV_per_atom": 0, "magnetic_order": "none"}, "notes_on_the_results": {"notes": ["The band edges are HSE06's, by our DFT code, 6.2 eV apart. Aligned by the mean electrostatic potential, HSE06's valence-band top lies 0.81 eV below r²SCAN's, and its conduction-band bottom 0.27 eV above r²SCAN's, whose gap is 5.09 eV with the supercell's settings. Unless it is said below, a deep level stays put while those edges move, so its depth changes by that edge's shift.", "The defect's levels aren't settled, since at a charge of +2 the whole cell rearranged. Started from the same rearrangement, the perfect supercell gains nothing that matters in PBEsol, so the rearrangement is the defect's own, and reaches too far for this cell.", "The study goes on without counting those runs of the defect, so none of the numbers below is settled. As the Fermi level rises through the gap, the defect's charge goes from +2 to +1, then 0, then −1, then −2. (+2/+1) lies 0.82 eV above the valence-band top and 5.34 eV below the conduction-band bottom. (+1/0) lies 2.00 eV above the valence-band top and 4.17 eV below the conduction-band bottom. (0/−1) lies 3.75 eV above the valence-band top and 2.42 eV below the conduction-band bottom. (−1/−2) lies 5.20 eV above the valence-band top and 0.97 eV below the conduction-band bottom.", "At a charge of −2, it has 2 Si at 1.71 Å, where O had 2 Si at 1.66 Å, and one K atom has moved 0.7 Å towards the defect's site. At a charge of −1, with one unpaired electron and 70% of the atoms' spin on one C, it has 2 Si at 1.77 Å, where O had 2 Si at 1.66 Å. At a charge of 0, with two unpaired electrons and 70% of the atoms' spin on one C, it has 2 Si at 1.82 Å, where O had 2 Si at 1.66 Å. At a charge of +1, with one unpaired electron and 60% of the atoms' spin on one C, it has 1 O at 1.48 Å and 2 Si at 1.74 to 1.84 Å, where O had 2 Si at 1.66 Å, and lies 0.4 Å off the site, and one O atom has moved 1.1 Å towards the defect's site. At a charge of +2, it has 1 O at 1.32 Å and 1 Si at 1.80 Å, where O had 2 Si at 1.66 Å (of which 1 Si is now 1.89 Å away), and lies 0.5 Å off the site, and one O atom has moved 1.1 Å towards the defect's site.", "Formation energy, not settled: 3.62 eV with the Fermi level in mid-gap (0.80 eV at the valence-band top and 0.23 eV at the conduction-band bottom), under the conditions of growth that favour the defect most, with chemical potentials, counted from the elements at 0 K, of 0.00 eV for C and −4.39 eV for O, in equilibrium with elemental C, solid K₂SiO₃ (structure by analogy) and solid SiC from the Materials Project.", "At a charge of −1 the defect can capture a hole from the valence-band top, which frees 3.75 eV. Its luminescence isn't settled, since its levels aren't, so these numbers are only for information. The atoms then move, by 4.9 amu^½ Å in mass-weighted distance, and give 1.14 eV to phonons, so the emission peaks at 2.61 eV. Of that relaxation, 0.53 eV is the correction for the cell's size, mostly for the ions' polarisation beyond it. The motion and its forces are only those within the cell. By the forces that set off that motion, the phonons' mean energy is 77 meV, and so the Huang–Rhys factor is 15. That makes the band 0.70 eV wide at half its height in the cold, and 0.73 eV at 300 K. The two states' parabolas cross 1.5 eV up, which is the classical barrier to capture without light. Any error in HSE06's gap passes into these energies.", "At a charge of +2 at least one starting structure didn't settle, or rearranged the whole cell, and is left out.", "These further numbers aren't settled. Another state at a charge of +2 isn't counted, since the whole cell rearranged. If it is counted, then by r²SCAN's own states, at +2, +1, 0, −1 and −2, (+2/0) lies 2.20 eV above the valence-band top.", "Another form of this crystal is 4 meV per atom lower, so this one may be unstable to a distortion that this supercell can't hold."]}, "run_times": {"this_property": ["Our DFT code, r²SCAN single point (54 atoms, 12 k-points): 25 s on 16 vCPUs (Intel Xeon).", "Our DFT code, HSE06 single point (54 atoms, 9 k-points): 2.9 min on 32 vCPUs (Intel Xeon).", "Our DFT code, r²SCAN single point with band energies (54 atoms, 3×3×3 k-mesh, bands at 4 k-points): 20 s on 16 vCPUs (Intel Xeon).", "Our DFT code, r²SCAN DFPT Γ-point phonons, permittivity and Born charges with their ground state (54 atoms, 12 k-points, further k-points of its own for the field's response): 6.5 min on 16 vCPUs (Intel Xeon).", "pydefect, finite-size charge corrections, 20 runs: 2 to 3 s each on 4 vCPUs, summing to 42 s.", "Its runs, timed or not, include those on the perfect crystal, and any on an element, but not those behind its hull of competing phases."]}}